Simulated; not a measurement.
{"formula": "SrSc4S6", "space_group": "Cmcm", "property": "band gap", "method": {"name": "HSE06, without phonons or spin–orbit coupling", "program": "dft", "known_error": "In our tests HSE06 closed several narrow gaps, of up to 0.3 eV, and an optical one of 0.75 eV. A zero can also be false where the real crystal has a lower symmetry."}, "notes": ["The calculation keeps the crystal's symmetry, so it could miss a gap that needs orbitals or charges to order, or atoms to pair."], "structure": {"cell": {"a": 3.758, "b": 12.26, "c": 19.324}, "sites": [["Sr", "4c", 0, 0.1578, 0.25], ["Sc", "8f", 0, 0.0948, 0.6272], ["Sc", "8f", 0, 0.3631, 0.5398], ["S", "4a", 0, 0, 0], ["S", "4c", 0, 0.8378, 0.25], ["S", "8f", 0, 0.2707, 0.0833], ["S", "8f", 0, 0.4595, 0.6559]], "relaxed_in": "r²SCAN", "starting_structure": "a calculated one from the Alexandria database"}, "values": {"band_gap_eV": 0.0}, "ground_state": {"method": "r²SCAN", "program": "dft", "energy_above_hull_meV_per_atom": 36, "band_gap_eV": 0.0, "magnetic_order": "none"}, "run_times": {"this_property": ["HSE06 single point with band energies (22 atoms, 54 k-points, bands at 8 k-points): 43 s on 32 vCPUs (AMD EPYC)."]}}